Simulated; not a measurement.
{"series": "Crystals of M(C4H7)(C5H5)(CO)2 (C4H7 is C=C([CH2-])C; C5H5 is c1cc[cH-]c1)", "what_changes": "the metal M, or the crystal's form", "about": "These values are gathered from the members' own records, and the series may have further members that aren't given here. A pair of members is compared in the methods that have both. The methods disagree on it if two put it in opposite orders, each by more than any stated margin, and it's otherwise too close to tell if one is within that margin. Signs are counted likewise. A percentage is null where the mean size is within the margin. Agreement between methods doesn't show that they're right.", "quantities": [{"quantity": "the static energy of sublimation, in kJ/mol", "methods_and_checks": ["Plane-wave PAW DFT in VASP 6.6.1, at 520 eV, without spin–orbit coupling. rev-vdW-DF2 relaxed the crystal, with its cell and in its starting symmetry unless a mode at Γ proved clearly unstable, and the free molecule. r²SCAN-D4, r²SCAN+rVV10 and, in all but the dearest crystals, PBE0-D4 are single points on those structures. The compound is taken to stay this crystal and to evaporate whole: melting, other crystal forms, the loss of a ligand and decomposition weren't calculated, so a value doesn't show that it can be sublimed. In a check against measurements, rev-vdW-DF2 met our marks for enthalpies and temperatures, but missed our mark for changes between like compounds. They're mostly halides, carbonyls, cyclopentadienyls and β-diketonates, with no amide or alkoxide. Some vibrations, single points and gases' shapes were redone after its first scores. On 69 measured crystals the enthalpy's mean error was 13% in rev-vdW-DF2, 13% in r²SCAN-D4, 19% in r²SCAN+rVV10 and 11% in PBE0-D4, with biases of +8%, +3%, +17% and +3%. Part of that is the measurements', as two of one compound differ by 13% on average, in the 39 that have several. In rev-vdW-DF2 the change between 92 like pairs was off by 14 kJ/mol (81% of its mean size), with the right sign in 40 of the 53 changes of 10 kJ/mol or more. On 29, the kelvins at which a measured pressure is reached were off by 8%, 12%, 8% and 12%, in that order of methods, and the pressures by a mean 1.0, 1.6, 1.0 and 1.7 powers of ten. For the 16 metal-organics, hypothetical packings included, log10 of the calculated pressure over the measured one averaged +1.2, +1.9, +0.1 and +2.4, and 9 M(acac)3's entropies of sublimation were 12 to 20% too high, which r²SCAN+rVV10's high enthalpies offset. Hypothetical packings were off by 24% in 25 enthalpies and 15% in 6 temperatures, in rev-vdW-DF2. The worst temperature, ZrBr4's, was off by -44%."], "members": [{"member": "Cr(C4H7)(C5H5)(CO)2 in P2_1/c, COD 4062528", "rev-vdW-DF2": 101.0, "r²SCAN-D4": 94.1, "r²SCAN+rVV10": 106.9, "PBE0-D4": 89.2}, {"member": "Mo(C4H7)(C5H5)(CO)2 in P2_1/c, hypothetical, packed as its analogue in COD 4062528", "rev-vdW-DF2": 101.3, "r²SCAN-D4": 94.6, "r²SCAN+rVV10": 107.2, "PBE0-D4": 91.8}, {"member": "W(C4H7)(C5H5)(CO)2 in P2_1/c, hypothetical, packed as its analogue in COD 4062528", "rev-vdW-DF2": 105.2, "r²SCAN-D4": 98.8, "r²SCAN+rVV10": 111.6, "PBE0-D4": 97.6}], "agreement": {"margin": 2.0, "all methods": {"on_each_member's_sign": {"agree": 3, "disagree": 0}, "on_each_pair's_order": {"agree": 2, "disagree": 0, "too_close_to_tell": 1}}, "r²SCAN-D4 against rev-vdW-DF2": {"on_each_member's_sign": {"agree": 3, "disagree": 0}, "on_each_pair's_order": {"agree": 2, "disagree": 0, "too_close_to_tell": 1}, "mean_difference": -6.67, "mean_absolute_difference_as_percent_of_the_mean_size": 6.5, "mean_absolute_difference_in_changes_between_members_as_percent_of_their_mean_size": 11.9}, "r²SCAN+rVV10 against rev-vdW-DF2": {"on_each_member's_sign": {"agree": 3, "disagree": 0}, "on_each_pair's_order": {"agree": 2, "disagree": 0, "too_close_to_tell": 1}, "mean_difference": 6.07, "mean_absolute_difference_as_percent_of_the_mean_size": 5.9, "mean_absolute_difference_in_changes_between_members_as_percent_of_their_mean_size": 11.9}, "PBE0-D4 against rev-vdW-DF2": {"on_each_member's_sign": {"agree": 3, "disagree": 0}, "on_each_pair's_order": {"agree": 2, "disagree": 0, "too_close_to_tell": 1}, "mean_difference": -9.63, "mean_absolute_difference_as_percent_of_the_mean_size": 9.4, "mean_absolute_difference_in_changes_between_members_as_percent_of_their_mean_size": 100.0}}}, {"quantity": "the temperature at which the crystal's vapour pressure is 133 Pa, in K", "methods_and_checks": ["Plane-wave PAW DFT in VASP 6.6.1, at 520 eV, without spin–orbit coupling. rev-vdW-DF2 relaxed the crystal, with its cell and in its starting symmetry unless a mode at Γ proved clearly unstable, and the free molecule. r²SCAN-D4, r²SCAN+rVV10 and, in all but the dearest crystals, PBE0-D4 are single points on those structures. The compound is taken to stay this crystal and to evaporate whole: melting, other crystal forms, the loss of a ligand and decomposition weren't calculated, so a value doesn't show that it can be sublimed. Every method shares rev-vdW-DF2's harmonic vibrations. The crystal has no thermal expansion or disorder, which overstates the entropy of sublimation and the pressure. The gas is ideal, with one conformer and any mirror image. Above its melting point the real pressure is the liquid's, which is lower. In a check against measurements, rev-vdW-DF2 met our marks for enthalpies and temperatures, but missed our mark for changes between like compounds. They're mostly halides, carbonyls, cyclopentadienyls and β-diketonates, with no amide or alkoxide. Some vibrations, single points and gases' shapes were redone after its first scores. On 69 measured crystals the enthalpy's mean error was 13% in rev-vdW-DF2, 13% in r²SCAN-D4, 19% in r²SCAN+rVV10 and 11% in PBE0-D4, with biases of +8%, +3%, +17% and +3%. Part of that is the measurements', as two of one compound differ by 13% on average, in the 39 that have several. In rev-vdW-DF2 the change between 92 like pairs was off by 14 kJ/mol (81% of its mean size), with the right sign in 40 of the 53 changes of 10 kJ/mol or more. On 29, the kelvins at which a measured pressure is reached were off by 8%, 12%, 8% and 12%, in that order of methods, and the pressures by a mean 1.0, 1.6, 1.0 and 1.7 powers of ten. For the 16 metal-organics, hypothetical packings included, log10 of the calculated pressure over the measured one averaged +1.2, +1.9, +0.1 and +2.4, and 9 M(acac)3's entropies of sublimation were 12 to 20% too high, which r²SCAN+rVV10's high enthalpies offset. Hypothetical packings were off by 24% in 25 enthalpies and 15% in 6 temperatures, in rev-vdW-DF2. The worst temperature, ZrBr4's, was off by -44%."], "members": [{"member": "Cr(C4H7)(C5H5)(CO)2 in P2_1/c, COD 4062528", "rev-vdW-DF2": 361.0, "r²SCAN-D4": 335.0, "r²SCAN+rVV10": 384.0, "PBE0-D4": 316.0}, {"member": "Mo(C4H7)(C5H5)(CO)2 in P2_1/c, hypothetical, packed as its analogue in COD 4062528", "rev-vdW-DF2": 364.0, "r²SCAN-D4": 338.0, "r²SCAN+rVV10": 386.0, "PBE0-D4": 327.0}], "agreement": {"margin": 5.0, "all methods": {"on_each_member's_sign": {"agree": 2, "disagree": 0}, "on_each_pair's_order": {"agree": 0, "disagree": 0, "too_close_to_tell": 1}}, "r²SCAN-D4 against rev-vdW-DF2": {"on_each_member's_sign": {"agree": 2, "disagree": 0}, "on_each_pair's_order": {"agree": 0, "disagree": 0, "too_close_to_tell": 1}, "mean_difference": -26.0, "mean_absolute_difference_as_percent_of_the_mean_size": 7.2, "mean_absolute_difference_in_changes_between_members_as_percent_of_their_mean_size": null}, "r²SCAN+rVV10 against rev-vdW-DF2": {"on_each_member's_sign": {"agree": 2, "disagree": 0}, "on_each_pair's_order": {"agree": 0, "disagree": 0, "too_close_to_tell": 1}, "mean_difference": 22.5, "mean_absolute_difference_as_percent_of_the_mean_size": 6.2, "mean_absolute_difference_in_changes_between_members_as_percent_of_their_mean_size": null}, "PBE0-D4 against rev-vdW-DF2": {"on_each_member's_sign": {"agree": 2, "disagree": 0}, "on_each_pair's_order": {"agree": 0, "disagree": 0, "too_close_to_tell": 1}, "mean_difference": -41.0, "mean_absolute_difference_as_percent_of_the_mean_size": 11.3, "mean_absolute_difference_in_changes_between_members_as_percent_of_their_mean_size": null}}}]}